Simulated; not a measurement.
{"material": "HfGa₃ on 6H-SiC(000-1)", "family": "contacts to silicon carbide", "design": {"semiconductor": "6H-SiC", "face": "(000-1)", "contact": "HfGa3"}, "name": "HfGa₃ on 6H-SiC(000-1)", "semiconductor": "6H-SiC", "semiconductor_face": "(000-1)", "contact": "HfGa3", "contact_structure": "relaxed from COD 1522705", "contact_space_group": "I4/mmm", "spin": "none, so any magnetic order is left out", "terminating_element": null, "segregated_element": null, "method": "Periodic cells of alternating semiconductor and contact, each with two interfaces and its own orientation of the contact, which takes the strain. The learned potential PET-MAD chose each cell's endings and arrangement. Our DFT code then relaxed all but the semiconductor's middle in r²SCAN (PAW, 480 eV). A barrier joins r²SCAN's Fermi level to the bulk's HSE06 band edges through the electrostatic potential in that middle, with spin–orbit coupling in the valence edge. It is the named face's, and the interface energy is the mean of that face's and the opposite one's. The interface energy is against the bulk semiconductor and the strained contact, whose strain energy is the learned potential's, at the chemical potentials given, which are in the middle of any range that is left free, and against the pure element for any added atoms. That with no reservoir has each cell at the potentials that favour it least, of those that the two crystals allow. A relaxation has settled once its forces are under 0.12 eV/Å and the next step promises under 0.03 eV, or once they are under 0.35 eV/Å and two steps have gained under 0.03 eV.", "check_against_measurements": {"summary": "This method failed its comparison with measurements on such contacts. Against 8 published barriers of cleanly laid or reacted contacts on bare 6H-SiC, it was 0.39 eV off (root mean square), and 0.18 eV too high on average. Seven more, on oxygen-covered 3C-SiC, were 0.71 eV too low. Over all 15, the difference between two contacts was 0.51 eV off, which is worse than the 0.41 eV of predicting none, and had the right sign in only 12 of 23 pairs that differ by 0.2 eV or more. Most compounds, and interface energies, are unchecked. The calculated gaps are 0.11 to 0.14 eV under the measured ones in Hara's thesis (Kyoto University). So these values are this method's, and aren't known to be a real contact's.", "properties": {}}, "notes": ["on this polar face the barrier is rough, as the potential's slope in the semiconductor's middle is followed in a straight line to the face", "every interface is clean and at 0 K; the search lets the outer 3 to 4 Å of each crystal mix, which for a reactive metal can take up most or all of the contact, as that may be only 11 Å thick", "the search is short and can miss the lowest arrangement, and the barriers have no image lowering or band bending", "the k-mesh is shifted to leave out the zone's centre, so states at a band's very edge aren't sampled; a negative barrier means that the Fermi level lies in the band, and its size is rough", "VASP supplied the band edges' small steps from the k-mesh to the true extrema, and the spin–orbit shift", "the search could add or remove outer atoms, so the element that meets the contact needn't be the one that usually ends this face"], "electron_barrier_eV": 1.33, "hole_barrier_eV": 1.58, "hse06_band_gap_eV": 2.91, "interface_energy_J_per_m2": 1.65, "interface_energy_with_no_reservoir_J_per_m2": 2.19, "values_are": "means over the cells", "cells_without_a_result": 0, "barrier_standard_error_eV": 0.54, "barrier_standard_error_is": "from these cells' scatter", "chemical_potentials_against_the_elements_eV": {"Si": -0.36, "C": -0.36, "Hf": -0.82, "Ga": -0.28}, "cells": [{"contact_face": "(001)", "contact_strains_percent": [1.5, -2.3], "area_angstrom2": 73.8, "formula": "C81Ga54Hf15Si81", "electron_barrier_eV": 1.87, "hole_barrier_eV": 1.04, "interface_energy_J_per_m2": 1.52, "rough_electron_barrier_at_the_opposite_face_eV": 1.2, "k_mesh": [6, 2, 1], "largest_force_eV_per_angstrom": 0.12, "relaxation_settled": true, "thickest_mixed_layer_angstrom": 0.0, "contact_atoms": 69, "contact_atoms_over_3.6_angstrom_from_the_semiconductors": 50, "structure_from_the_learned_potential": {"lattice_angstrom": [[4.615, 2.664, 0.0], [-9.23, 10.658, 0.0], [0.249, -3.73, 38.599]], "species": ["Ga", "Ga", "Ga", "Ga", "Ga", "Hf", "Hf", "Hf", "Hf", "Hf", "Ga", "Ga", "Ga", "Ga", "Ga", "Ga", "Ga", "Ga", "Ga", "Ga", "Si", "Si", "Si", "Si", "Si", "Si", "Si", "Si", "Si", "C", "C", "C", "C", "C", "C", "C", "C", "C", "Si", "Si", "Si", "Si", "Si", "Si", "Si", "Si", "Si", "C", "C", "C", "C", "C", "C", "C", "C", "C", "Si", "Si", "Si", "Si", "Si", "Si", "Si", "Si", "Si", "C", "C", "C", "C", "C", "C", "C", "C", "C", "Si", "Si", "Si", "Si", "Si", "Si", "Si", "Si", "Si", "C", "C", "C", "C", "C", "C", "C", "C", "C", "Si", "Si", "Si", "Si", "Si", "Si", "Si", "Si", "Si", "C", "C", "C", "C", "C", "C", "C", "C", "C", "Si", "Si", "Si", "Si", "Si", "Si", "Si", "Si", "Si", "C", "C", "C", "C", "C", "C", "C", "C", "C", "Si", "Si", "Si", "Si", "Si", "Si", "Si", "Si", "Si", "C", "C", "C", "C", "C", "C", "C", "C", "C", "Si", "Si", "Si", "Si", "Si", "Si", "Si", "Si", "Si", "C", "C", "C", "C", "C", "C", "C", "C", "C", "Si", "Si", "Si", "Si", "Si", "Si", "Si", "Si", "Si", "C", "C", "C", "C", "C", "C", "C", "C", "C", "Ga", "Ga", "Ga", "Ga", "Ga", "Ga", "Ga", "Ga", "Ga", "Hf", "Hf", "Hf", "Hf", "Hf", "Ga", "Ga", "Ga", "Ga", "Ga", "Ga", "Ga", "Ga", "Ga", "Ga", "Ga", "Ga", "Ga", "Ga", "Ga", "Hf", "Hf", "Hf", "Hf", "Hf", "Ga", "Ga", "Ga", "Ga", "Ga", "Ga", "Ga", "Ga", "Ga", "Ga", "Ga", "Ga", "Ga", "Ga", "Ga"], "cartesian_positions_angstrom": [[-0.5, 5.044, -15.273], [-3.238, 9.86, -14.969], [-6.939, 10.931, -15.117], [3.202, 3.997, -14.723], [-4.167, 6.109, -14.743], [-2.807, 3.712, -15.043], [0.905, 2.68, -14.997], [-1.848, 7.448, -14.997], [-4.635, 12.269, -14.976], [-5.543, 8.521, -14.976], [1.348, 4.544, -12.825], [-0.012, 6.907, -12.83], [-2.263, 5.521, -12.839], [-0.973, 3.293, -12.847], [-1.515, 9.44, -12.807], [2.793, 1.956, -12.81], [-7.428, 9.29, -12.816], [-4.938, 10.269, -12.804], [0.356, 0.947, -12.773], [-3.634, 7.845, -12.777], [-1.546, 4.436, -10.435], [1.54, 4.444, -10.4], [0.003, 7.108, -10.403], [-0.005, 1.731, -10.398], [-3.118, 7.125, -10.402], [-4.625, 9.802, -10.392], [-7.672, 9.746, -10.391], [3.053, 1.795, -10.378], [-1.535, 9.743, -10.378], [-1.551, 6.228, -9.794], [0.001, 3.539, -9.793], [-3.073, 3.557, -9.784], [-6.133, 8.863, -9.763], [-4.623, 11.576, -9.762], [3.064, 3.564, -9.747], [-4.612, 6.204, -9.75], [-3.091, 8.903, -9.751], [-7.682, 11.524, -9.748], [-0.001, 3.551, -7.884], [-1.542, 6.22, -7.885], [-3.07, 3.559, -7.882], [-6.145, 8.879, -7.866], [-4.615, 11.556, -7.865], [3.074, 3.559, -7.862], [-4.612, 6.215, -7.864], [-3.08, 8.887, -7.862], [-7.69, 11.542, -7.86], [0.002, 5.332, -7.273], [-1.538, 2.671, -7.254], [-3.072, 5.329, -7.254], [-1.539, 7.993, -7.255], [1.536, 2.665, -7.254], [-6.148, 10.656, -7.248], [-3.076, 10.665, -7.249], [-4.612, 7.99, -7.244], [4.612, 2.67, -7.243], [-6.15, 10.658, -5.348], [-4.614, 7.993, -5.348], [-3.075, 10.66, -5.349], [-3.074, 5.329, -5.354], [-1.537, 7.993, -5.352], [-1.537, 2.668, -5.354], [0.002, 5.331, -5.361], [-0.0, 0.002, -5.347], [1.538, 2.666, -5.352], [1.54, 0.889, -4.721], [-6.152, 8.882, -4.72], [-4.614, 11.547, -4.72], [-4.613, 6.216, -4.722], [-3.076, 8.882, -4.722], [1.539, 6.218, -4.725], [-1.536, 6.217, -4.725], [3.076, 3.555, -4.722], [0.0, 3.556, -4.725], [1.538, 0.888, -2.831], [-6.153, 8.882, -2.831], [-4.615, 11.546, -2.831], [-4.615, 6.217, -2.831], [-3.077, 8.882, -2.831], [1.538, 6.217, -2.831], [-1.538, 6.217, -2.831], [3.077, 3.553, -2.831], [0.0, 3.553, -2.831], [0.0, 1.776, -2.204], [-7.692, 9.77, -2.204], [-6.153, 12.434, -2.204], [-1.538, 9.77, -2.204], [-4.615, 9.77, -2.204], [0.0, 7.105, -2.204], [-3.077, 7.105, -2.204], [1.538, 4.441, -2.204], [-1.538, 4.441, -2.204], [0.0, 1.776, -0.317], [-7.692, 9.77, -0.317], [-6.153, 12.434, -0.317], [-1.538, 9.77, -0.317], [-4.615, 9.77, -0.317], [0.0, 7.105, -0.317], [-3.077, 7.105, -0.317], [1.538, 4.441, -0.317], [-1.538, 4.441, -0.317], [-6.153, 10.658, 0.307], [-4.615, 7.993, 0.307], [-3.077, 10.658, 0.307], [-3.077, 5.329, 0.307], [-1.538, 7.993, 0.307], [-1.538, 2.664, 0.307], [0.0, 5.329, 0.307], [0.0, 0.0, 0.307], [1.538, 2.664, 0.307], [-6.153, 10.658, 2.2], [-4.615, 7.993, 2.2], [-3.077, 10.658, 2.2], [-3.077, 5.329, 2.2], [-1.538, 7.993, 2.2], [-1.538, 2.664, 2.2], [0.0, 5.329, 2.2], [0.0, 0.0, 2.2], [1.538, 2.664, 2.2], [0.0, 1.776, 2.831], [-7.692, 9.77, 2.831], [-6.153, 12.434, 2.831], [-1.538, 9.77, 2.831], [-4.615, 9.77, 2.831], [0.0, 7.105, 2.831], [-3.077, 7.105, 2.831], [1.538, 4.441, 2.831], [-1.538, 4.441, 2.831], [0.0, 1.773, 4.722], [-7.692, 9.767, 4.723], [-6.152, 12.433, 4.725], [-1.538, 9.769, 4.722], [-4.613, 9.767, 4.725], [-0.001, 7.103, 4.721], [-3.077, 7.103, 4.722], [1.538, 4.439, 4.722], [-1.538, 4.437, 4.721], [1.539, 0.885, 5.347], [-6.154, 8.881, 5.348], [-4.614, 11.543, 5.354], [-4.617, 6.215, 5.345], [-3.074, 8.879, 5.35], [1.538, 6.215, 5.344], [-1.539, 6.213, 5.344], [3.077, 3.552, 5.35], [0.0, 3.548, 5.344], [-1.538, 6.208, 7.238], [-3.082, 3.553, 7.237], [-4.617, 6.214, 7.238], [-0.003, 3.548, 7.237], [-6.153, 8.878, 7.241], [-3.072, 8.873, 7.246], [1.537, 0.884, 7.238], [-4.612, 11.544, 7.25], [3.074, 3.555, 7.245], [-3.082, 5.329, 7.855], [0.0, 5.319, 7.853], [-1.532, 7.98, 7.862], [-4.617, 7.993, 7.862], [-6.155, 10.655, 7.863], [-3.071, 10.65, 7.872], [1.537, 2.657, 7.857], [-1.546, 2.67, 7.861], [-9.232, 10.66, 7.871], [-3.088, 5.334, 9.761], [0.0, 5.311, 9.758], [-1.52, 7.964, 9.769], [-6.156, 10.654, 9.762], [-4.614, 7.993, 9.763], [1.534, 2.658, 9.756], [-3.055, 10.64, 9.78], [-1.555, 2.688, 9.77], [-0.002, 0.017, 9.775], [-1.539, 6.177, 10.364], [-4.621, 6.229, 10.363], [1.504, 6.23, 10.366], [0.006, 3.535, 10.363], [-4.61, 11.543, 10.34], [-6.146, 8.887, 10.382], [-3.054, 8.852, 10.359], [3.062, 3.575, 10.346], [1.545, 0.886, 10.38], [-4.458, 11.613, 12.284], [-1.462, 5.88, 12.382], [1.284, 6.438, 12.385], [2.787, 3.78, 12.296], [-4.652, 6.366, 12.385], [-2.958, 8.481, 12.32], [0.099, 3.473, 12.388], [-6.129, 8.988, 12.405], [-7.6, 11.517, 12.401], [-0.674, 7.445, 14.546], [-1.598, 3.739, 14.559], [-4.425, 8.47, 14.613], [-7.996, 9.626, 14.611], [2.025, 2.635, 14.607], [-5.69, 10.954, 14.432], [-0.268, 1.301, 14.362], [-2.118, 9.823, 14.391], [-2.986, 6.12, 14.852], [0.718, 5.06, 14.9], [-1.143, 5.608, 16.881], [2.582, 4.486, 16.849], [-3.908, 10.388, 16.81], [-4.901, 6.661, 16.856], [-7.595, 11.458, 16.843], [-3.452, 4.281, 16.881], [0.216, 3.136, 16.855], [-6.21, 9.067, 16.842], [-2.551, 8.027, 16.848], [-5.294, 12.786, 16.809], [-2.072, 9.852, 19.102], [-2.995, 6.127, 19.105], [-0.227, 1.328, 19.086], [-5.756, 10.919, 19.085], [0.698, 5.062, 19.091], [-0.686, 7.457, 19.177], [-1.608, 3.729, 19.139], [-8.066, 9.587, 19.022], [-4.38, 8.524, 19.098], [2.084, 2.657, 19.105], [-2.557, 7.97, 21.35], [-3.443, 4.273, 21.368], [-5.302, 12.74, 21.31], [-6.213, 9.096, 21.345], [0.236, 3.229, 21.323], [-4.856, 6.662, 21.348], [-1.12, 5.597, 21.371], [-7.584, 11.428, 21.316], [-3.919, 10.412, 21.341], [2.498, 4.549, 21.32]]}, "structure_relaxed_in_r2scan": {"lattice_angstrom": [[4.615, 2.664, 0.0], [-9.23, 10.658, 0.0], [0.197, -3.753, 38.702]], "species": ["Ga", "Ga", "Ga", "Ga", "Ga", "Hf", "Hf", "Hf", "Hf", "Hf", "Ga", "Ga", "Ga", "Ga", "Ga", "Ga", "Ga", "Ga", "Ga", "Ga", "Si", "Si", "Si", "Si", "Si", "Si", "Si", "Si", "Si", "C", "C", "C", "C", "C", "C", "C", "C", "C", "Si", "Si", "Si", "Si", "Si", "Si", "Si", "Si", "Si", "C", "C", "C", "C", "C", "C", "C", "C", "C", "Si", "Si", "Si", "Si", "Si", "Si", "Si", "Si", "Si", "C", "C", "C", "C", "C", "C", "C", "C", "C", "Si", "Si", "Si", "Si", "Si", "Si", "Si", "Si", "Si", "C", "C", "C", "C", "C", "C", "C", "C", "C", "Si", "Si", "Si", "Si", "Si", "Si", "Si", "Si", "Si", "C", "C", "C", "C", "C", "C", "C", "C", "C", "Si", "Si", "Si", "Si", "Si", "Si", "Si", "Si", "Si", "C", "C", "C", "C", "C", "C", "C", "C", "C", "Si", "Si", "Si", "Si", "Si", "Si", "Si", "Si", "Si", "C", "C", "C", "C", "C", "C", "C", "C", "C", "Si", "Si", "Si", "Si", "Si", "Si", "Si", "Si", "Si", "C", "C", "C", "C", "C", "C", "C", "C", "C", "Si", "Si", "Si", "Si", "Si", "Si", "Si", "Si", "Si", "C", "C", "C", "C", "C", "C", "C", "C", "C", "Ga", "Ga", "Ga", "Ga", "Ga", "Ga", "Ga", "Ga", "Ga", "Hf", "Hf", "Hf", "Hf", "Hf", "Ga", "Ga", "Ga", "Ga", "Ga", "Ga", "Ga", "Ga", "Ga", "Ga", "Ga", "Ga", "Ga", "Ga", "Ga", "Hf", "Hf", "Hf", "Hf", "Hf", "Ga", "Ga", "Ga", "Ga", "Ga", "Ga", "Ga", "Ga", "Ga", "Ga", "Ga", "Ga", "Ga", "Ga", "Ga"], "cartesian_positions_angstrom": [[-0.504, 5.045, -15.099], [-3.215, 9.864, -14.885], [-6.914, 10.946, -14.897], [3.269, 4.022, -15.071], [-4.118, 6.155, -15.049], [-2.825, 3.702, -15.118], [0.962, 2.709, -15.05], [-1.794, 7.477, -15.05], [-4.604, 12.272, -15.019], [-5.527, 8.539, -15.018], [1.434, 4.504, -12.866], [-0.002, 6.988, -12.868], [-2.254, 5.481, -12.974], [-0.999, 3.312, -12.974], [-1.422, 9.465, -12.814], [2.88, 2.03, -12.809], [-7.497, 9.26, -12.79], [-4.962, 10.204, -12.789], [0.341, 1.066, -12.805], [-3.523, 7.765, -12.807], [-1.552, 4.432, -10.436], [1.546, 4.443, -10.418], [0.006, 7.109, -10.42], [0.015, 1.7, -10.404], [-3.136, 7.156, -10.405], [-4.641, 9.808, -10.375], [-7.673, 9.729, -10.376], [3.05, 1.787, -10.385], [-1.544, 9.74, -10.387], [-1.562, 6.23, -9.824], [-0.001, 3.526, -9.822], [-3.076, 3.552, -9.778], [-6.14, 8.855, -9.742], [-4.63, 11.57, -9.739], [3.068, 3.556, -9.75], [-4.617, 6.207, -9.753], [-3.103, 8.913, -9.738], [-7.677, 11.508, -9.737], [-0.004, 3.542, -7.898], [-1.551, 6.218, -7.899], [-3.076, 3.552, -7.885], [-6.148, 8.873, -7.855], [-4.62, 11.555, -7.854], [3.074, 3.554, -7.868], [-4.615, 6.214, -7.87], [-3.086, 8.892, -7.857], [-7.687, 11.532, -7.856], [-0.006, 5.326, -7.279], [-1.542, 2.666, -7.257], [-3.079, 5.324, -7.258], [-1.542, 7.99, -7.256], [1.535, 2.662, -7.254], [-6.149, 10.651, -7.232], [-3.081, 10.664, -7.234], [-4.614, 7.987, -7.236], [4.61, 2.669, -7.234], [-6.152, 10.654, -5.343], [-4.616, 7.989, -5.348], [-3.079, 10.658, -5.344], [-3.075, 5.328, -5.36], [-1.54, 7.988, -5.356], [-1.538, 2.668, -5.359], [-0.007, 5.327, -5.366], [-0.004, 0.002, -5.346], [1.531, 2.664, -5.354], [1.537, 0.888, -4.72], [-6.154, 8.878, -4.715], [-4.616, 11.547, -4.715], [-4.616, 6.212, -4.723], [-3.077, 8.878, -4.72], [1.534, 6.214, -4.73], [-1.54, 6.214, -4.723], [3.07, 3.555, -4.723], [-0.003, 3.556, -4.723], [1.538, 0.888, -2.831], [-6.153, 8.882, -2.831], [-4.615, 11.546, -2.831], [-4.615, 6.217, -2.831], [-3.077, 8.882, -2.831], [1.538, 6.217, -2.831], [-1.538, 6.217, -2.831], [3.077, 3.553, -2.831], [0.0, 3.553, -2.831], [0.0, 1.776, -2.204], [-7.692, 9.77, -2.204], [-6.153, 12.434, -2.204], [-1.538, 9.77, -2.204], [-4.615, 9.77, -2.204], [0.0, 7.105, -2.204], [-3.077, 7.105, -2.204], [1.538, 4.441, -2.204], [-1.538, 4.441, -2.204], [0.0, 1.776, -0.317], [-7.692, 9.77, -0.317], [-6.153, 12.434, -0.317], [-1.538, 9.77, -0.317], [-4.615, 9.77, -0.317], [0.0, 7.105, -0.317], [-3.077, 7.105, -0.317], [1.538, 4.441, -0.317], [-1.538, 4.441, -0.317], [-6.153, 10.658, 0.307], [-4.615, 7.993, 0.307], [-3.077, 10.658, 0.307], [-3.077, 5.329, 0.307], [-1.538, 7.993, 0.307], [-1.538, 2.664, 0.307], [0.0, 5.329, 0.307], [0.0, 0.0, 0.307], [1.538, 2.664, 0.307], [-6.153, 10.658, 2.2], [-4.615, 7.993, 2.2], [-3.077, 10.658, 2.2], [-3.077, 5.329, 2.2], [-1.538, 7.993, 2.2], [-1.538, 2.664, 2.2], [0.0, 5.329, 2.2], [0.0, 0.0, 2.2], [1.538, 2.664, 2.2], [0.0, 1.776, 2.831], [-7.692, 9.77, 2.831], [-6.153, 12.434, 2.831], [-1.538, 9.77, 2.831], [-4.615, 9.77, 2.831], [0.0, 7.105, 2.831], [-3.077, 7.105, 2.831], [1.538, 4.441, 2.831], [-1.538, 4.441, 2.831], [0.001, 1.778, 4.72], [-7.689, 9.771, 4.72], [-6.152, 12.433, 4.721], [-1.538, 9.771, 4.72], [-4.614, 9.774, 4.722], [-0.002, 7.105, 4.722], [-3.075, 7.108, 4.722], [1.54, 4.441, 4.721], [-1.541, 4.439, 4.721], [1.538, 0.888, 5.342], [-6.152, 8.883, 5.343], [-4.611, 11.549, 5.347], [-4.614, 6.219, 5.34], [-3.076, 8.884, 5.347], [1.535, 6.217, 5.346], [-1.539, 6.214, 5.344], [3.08, 3.552, 5.344], [-0.0, 3.554, 5.341], [-1.536, 6.213, 7.238], [-3.08, 3.559, 7.239], [-4.614, 6.219, 7.232], [0.001, 3.553, 7.232], [-6.152, 8.888, 7.233], [-3.072, 8.876, 7.239], [1.542, 0.887, 7.232], [-4.61, 11.548, 7.241], [3.075, 3.559, 7.236], [-3.08, 5.336, 7.861], [0.004, 5.323, 7.857], [-1.531, 7.988, 7.858], [-4.619, 7.997, 7.85], [-6.15, 10.663, 7.862], [-3.068, 10.652, 7.859], [1.539, 2.661, 7.848], [-1.541, 2.673, 7.858], [-9.231, 10.665, 7.858], [-3.081, 5.35, 9.766], [0.01, 5.319, 9.76], [-1.525, 7.981, 9.762], [-6.155, 10.658, 9.765], [-4.622, 7.995, 9.75], [1.533, 2.657, 9.744], [-3.059, 10.653, 9.761], [-1.544, 2.684, 9.763], [0.005, 0.014, 9.758], [-1.523, 6.195, 10.364], [-4.624, 6.236, 10.371], [1.524, 6.242, 10.362], [0.011, 3.54, 10.368], [-4.609, 11.547, 10.339], [-6.15, 8.891, 10.377], [-3.065, 8.866, 10.347], [3.069, 3.567, 10.337], [1.545, 0.888, 10.374], [-4.372, 11.672, 12.265], [-1.309, 6.098, 12.345], [1.547, 6.453, 12.343], [2.808, 3.549, 12.281], [-4.795, 6.32, 12.367], [-3.152, 8.627, 12.31], [-0.002, 3.414, 12.372], [-6.136, 8.951, 12.387], [-7.644, 11.53, 12.383], [-0.689, 7.466, 14.594], [-1.589, 3.763, 14.592], [-4.499, 8.438, 14.606], [-7.967, 9.662, 14.594], [1.94, 2.601, 14.596], [-5.667, 10.979, 14.371], [-0.35, 1.266, 14.377], [-2.202, 9.804, 14.442], [-3.001, 6.134, 14.437], [0.722, 5.079, 14.502], [-1.169, 5.617, 16.87], [2.514, 4.503, 16.849], [-3.946, 10.387, 16.845], [-4.878, 6.627, 16.885], [-7.632, 11.459, 16.874], [-3.46, 4.257, 16.87], [0.184, 3.194, 16.872], [-6.237, 9.042, 16.882], [-2.581, 7.986, 16.865], [-5.322, 12.783, 16.823], [-2.098, 9.849, 19.131], [-3.022, 6.115, 19.138], [-0.249, 1.327, 19.1], [-5.79, 10.909, 19.107], [0.663, 5.057, 19.118], [-0.718, 7.453, 19.16], [-1.64, 3.724, 19.106], [-8.096, 9.58, 19.084], [-4.404, 8.511, 19.143], [2.054, 2.658, 19.088], [-2.579, 7.977, 21.412], [-3.466, 4.257, 21.396], [-5.339, 12.787, 21.341], [-6.236, 9.042, 21.374], [0.205, 3.191, 21.343], [-4.881, 6.642, 21.418], [-1.178, 5.602, 21.39], [-7.642, 11.44, 21.34], [-3.927, 10.391, 21.383], [2.517, 4.516, 21.348]]}}, {"contact_face": "(110)", "contact_strains_percent": [2.3, -2.3], "area_angstrom2": 24.6, "formula": "C27Ga15Hf8Si27", "electron_barrier_eV": 0.78, "hole_barrier_eV": 2.13, "interface_energy_J_per_m2": 1.78, "rough_electron_barrier_at_the_opposite_face_eV": 0.8, "k_mesh": [6, 6, 1], "largest_force_eV_per_angstrom": 0.066, "relaxation_settled": true, "thickest_mixed_layer_angstrom": 0.0, "contact_atoms": 23, "contact_atoms_over_3.6_angstrom_from_the_semiconductors": 17, "structure_from_the_learned_potential": {"lattice_angstrom": [[4.615, 2.664, 0.0], [-4.615, 2.664, 0.0], [-2.508, -0.647, 39.084]], "species": ["Ga", "Hf", "Ga", "Ga", "Hf", "Ga", "Hf", "Si", "Si", "Si", "C", "C", "C", "Si", "Si", "Si", "C", "C", "C", "Si", "Si", "Si", "C", "C", "C", "Si", "Si", "Si", "C", "C", "C", "Si", "Si", "Si", "C", "C", "C", "Si", "Si", "Si", "C", "C", "C", "Si", "Si", "Si", "C", "C", "C", "Si", "Si", "Si", "C", "C", "C", "Si", "Si", "Si", "C", "C", "C", "Hf", "Hf", "Ga", "Ga", "Hf", "Ga", "Ga", "Ga", "Hf", "Ga", "Ga", "Ga", "Hf", "Ga", "Ga", "Ga"], "cartesian_positions_angstrom": [[0.023, 3.554, -15.793], [2.33, 2.223, -15.753], [0.032, 0.894, -14.66], [-2.303, 2.241, -14.645], [0.021, 3.514, -12.951], [2.98, 3.317, -12.702], [1.532, 0.891, -12.353], [-0.043, 1.829, -10.404], [1.513, 4.38, -10.399], [-1.477, 4.45, -10.38], [-3.079, 3.556, -9.838], [-1.538, 0.893, -9.747], [0.002, 3.553, -9.701], [1.538, 0.889, -7.905], [-1.538, 0.89, -7.858], [0.001, 3.553, -7.833], [0.007, 0.007, -7.253], [1.542, 2.656, -7.254], [-1.548, 2.668, -7.253], [-1.543, 2.667, -5.35], [0.005, 0.006, -5.35], [1.542, 2.659, -5.35], [1.539, 0.888, -4.717], [-1.538, 0.889, -4.725], [0.002, 3.554, -4.728], [1.538, 0.888, -2.831], [-1.538, 0.888, -2.831], [0.0, 3.553, -2.831], [0.0, 1.776, -2.204], [1.538, 4.441, -2.204], [-1.538, 4.441, -2.204], [0.0, 1.776, -0.317], [1.538, 4.441, -0.317], [-1.538, 4.441, -0.317], [-1.538, 2.664, 0.307], [0.0, 0.0, 0.307], [1.538, 2.664, 0.307], [-1.538, 2.664, 2.2], [0.0, 0.0, 2.2], [1.538, 2.664, 2.2], [0.0, 1.776, 2.831], [1.538, 4.441, 2.831], [-1.538, 4.441, 2.831], [-0.0, 1.774, 4.715], [1.538, 4.439, 4.714], [-1.539, 4.439, 4.717], [1.537, 0.885, 5.349], [-1.539, 0.888, 5.348], [0.001, 3.55, 5.348], [-3.079, 3.548, 7.226], [-1.541, 0.889, 7.225], [0.004, 3.547, 7.226], [4.606, 2.657, 7.852], [1.547, 2.656, 7.852], [-1.539, 2.671, 7.858], [4.543, 2.664, 9.734], [1.564, 2.599, 9.74], [-1.501, 2.713, 9.745], [-1.536, 0.931, 10.402], [0.045, 3.507, 10.402], [1.484, 0.871, 10.411], [-3.105, 1.793, 11.796], [-0.092, 1.694, 12.321], [-0.261, 4.245, 13.778], [2.154, 2.834, 13.798], [-2.486, 2.895, 15.002], [-0.131, 1.642, 15.082], [-0.163, 4.266, 16.423], [2.136, 2.937, 16.434], [-0.179, 1.579, 17.822], [-2.437, 2.994, 17.768], [2.13, 2.926, 19.126], [-0.169, 4.256, 19.124], [-2.487, 2.909, 20.511], [-0.156, 1.616, 20.569], [-0.182, 4.252, 21.825], [2.138, 2.914, 21.82]]}, "structure_relaxed_in_r2scan": {"lattice_angstrom": [[4.615, 2.664, 0.0], [-4.615, 2.664, 0.0], [-2.534, -0.65, 39.064]], "species": ["Ga", "Hf", "Ga", "Ga", "Hf", "Ga", "Hf", "Si", "Si", "Si", "C", "C", "C", "Si", "Si", "Si", "C", "C", "C", "Si", "Si", "Si", "C", "C", "C", "Si", "Si", "Si", "C", "C", "C", "Si", "Si", "Si", "C", "C", "C", "Si", "Si", "Si", "C", "C", "C", "Si", "Si", "Si", "C", "C", "C", "Si", "Si", "Si", "C", "C", "C", "Si", "Si", "Si", "C", "C", "C", "Hf", "Hf", "Ga", "Ga", "Hf", "Ga", "Ga", "Ga", "Hf", "Ga", "Ga", "Ga", "Hf", "Ga", "Ga", "Ga"], "cartesian_positions_angstrom": [[0.053, 3.582, -15.768], [2.356, 2.238, -15.7], [0.068, 0.906, -14.63], [-2.281, 2.272, -14.629], [0.007, 3.547, -12.923], [2.948, 3.303, -12.779], [1.556, 0.894, -12.331], [-0.066, 1.834, -10.429], [1.501, 4.364, -10.408], [-1.46, 4.444, -10.386], [-3.082, 3.554, -9.848], [-1.544, 0.885, -9.75], [-0.001, 3.546, -9.673], [1.536, 0.889, -7.913], [-1.54, 0.887, -7.868], [0.0, 3.551, -7.823], [0.005, 0.008, -7.247], [1.542, 2.653, -7.246], [-1.551, 2.665, -7.249], [-1.547, 2.665, -5.352], [0.003, 0.004, -5.351], [1.541, 2.657, -5.35], [1.537, 0.888, -4.714], [-1.538, 0.888, -4.722], [-0.001, 3.551, -4.726], [1.538, 0.888, -2.831], [-1.538, 0.888, -2.831], [0.0, 3.553, -2.831], [0.0, 1.776, -2.204], [1.538, 4.441, -2.204], [-1.538, 4.441, -2.204], [0.0, 1.776, -0.317], [1.538, 4.441, -0.317], [-1.538, 4.441, -0.317], [-1.538, 2.664, 0.307], [0.0, 0.0, 0.307], [1.538, 2.664, 0.307], [-1.538, 2.664, 2.2], [0.0, 0.0, 2.2], [1.538, 2.664, 2.2], [0.0, 1.776, 2.831], [1.538, 4.441, 2.831], [-1.538, 4.441, 2.831], [0.001, 1.777, 4.716], [1.539, 4.441, 4.716], [-1.538, 4.441, 4.718], [1.537, 0.888, 5.344], [-1.537, 0.891, 5.345], [0.002, 3.552, 5.346], [-3.075, 3.553, 7.23], [-1.538, 0.89, 7.231], [0.004, 3.552, 7.232], [4.612, 2.66, 7.852], [1.549, 2.661, 7.854], [-1.539, 2.674, 7.854], [4.556, 2.666, 9.743], [1.56, 2.613, 9.749], [-1.504, 2.705, 9.747], [-1.533, 0.932, 10.394], [0.043, 3.516, 10.39], [1.494, 0.872, 10.41], [-3.093, 1.794, 11.816], [-0.08, 1.717, 12.352], [-0.276, 4.212, 13.804], [2.152, 2.818, 13.823], [-2.495, 2.888, 15.013], [-0.144, 1.633, 15.118], [-0.168, 4.27, 16.445], [2.126, 2.934, 16.463], [-0.19, 1.586, 17.858], [-2.471, 2.964, 17.771], [2.116, 2.927, 19.146], [-0.177, 4.256, 19.14], [-2.492, 2.92, 20.522], [-0.174, 1.603, 20.592], [-0.183, 4.258, 21.82], [2.132, 2.922, 21.828]]}}], "notes_on_the_results": {"notes": ["the search could add or remove atoms at the chemical potentials given, as if from a reservoir, and the interface energy includes what that gained; had the two crystals been their only source, with pure elements left over, the same cells would give 2.19 J/m², or less if those elements reacted in turn"]}, "run_times": ["structure search with the learned potential PET-MAD, 3 runs (77 to 231 atoms): 456 to 625 s each on 16 vCPUs (AMD EPYC, Intel Xeon).", "r²SCAN relaxation in our DFT code, 2 runs (77 to 231 atoms): 105 to 1,641 s each on 16 vCPUs (AMD EPYC, Intel Xeon).", "r²SCAN single point in our DFT code (231 atoms): 3,458 s on 16 vCPUs (AMD EPYC).", "r²SCAN single point in our DFT code (77 atoms): 92 s on 16 vCPUs (AMD EPYC)."]}